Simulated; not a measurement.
{"formula": "CaLaZn2Ga2", "space_group": "P-3m1", "property": "Bader charges", "method": {"name": "r²SCAN, with Bader's analysis of the density", "program": "our DFT code", "known_error": "In our tests on over 100 crystals, our DFT code's and VASP's mean charges of an element differed by 0.01 e in the median, and by about 0.3 e at most, in perchlorates, where our DFT code's match a calculation with all the electrons."}, "notes": ["A Bader charge is not an oxidation state: in a salt it's usually smaller, and in an alloy it also counts how the atoms share the space.", "Our own script averages the atoms' charges, and gives any maximum of the density on a bond between two like atoms of a non-metal or metalloid to those atoms.", "Electrons between the atoms, as in an electride, count as an atom's unless the density has a maximum there."], "structure": {"cell": {"a": 4.461, "c": 7.753}, "sites": [["Ca", "1a", 0, 0, 0], ["La", "1b", 0, 0, 0.5], ["Zn", "2d", "1/3", "2/3", 0.2372], ["Ga", "2d", "1/3", "2/3", 0.7534]], "relaxed_in": "r²SCAN", "starting_structure": "a calculated one from the Alexandria database"}, "values": {"mean_charges_e": {"Ca": 1.39, "La": 1.41, "Zn": -0.51, "Ga": -0.89}, "mean_basin_volumes_Å3": {"Ca": 14.2, "La": 23.7, "Zn": 21.8, "Ga": 26.1}}, "ground_state": {"method": "r²SCAN", "program": "our DFT code", "energy_above_hull_meV_per_atom": 9, "magnetic_order": "none"}, "run_times": {"this_property": ["Our DFT code, r²SCAN single point with Bader charges (6 atoms, 847 k-points): 17 s on 4 vCPUs (AMD EPYC)."]}}